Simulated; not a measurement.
{"formula": "Na3Tm2InSe6", "space_group": "C2/m", "property": "point defect", "of": {"defect": "Mg on Na's site", "site": ["Na", "4g", 0, 0.3342, 0]}, "method": {"name": "HSE06 supercell at one k-point, with the atoms held where r²SCAN+rVV10 left them after a search in PBEsol, and corrected for its size", "program": "VASP 6.6.1, with our DFT code for the band gap and the permittivities, and pydefect 0.10.1 for the correction"}, "notes": ["Charges from +1 to −1 were calculated, in a supercell of 48 atoms whose images lie 10.8 Å apart. There, at one mean-value k-point, away from Γ, VASP relaxed eleven defect structures with PBEsol, and then, with r²SCAN+rVV10, the best at each charge that the defect held. A relaxation stops, often at its first step in the second functional, once it is predicted to gain under 4 meV more in the first or 8 meV in the second, and that gain is counted. One that runs out of steps may have up to 50 meV left. The size correction (after Kumagai and Oba) uses a static permittivity of 9.2 to 16.6 by axis. Of two sites it is on the one that is lowest at a charge of +1, by 0.05 eV in PBEsol. Its other charges were started only there, and on another site its levels may differ.", "Only the nearest neighbours are listed, so longer bonds may be left out.", "A shallow level's depth isn't the hybrid's own, since the model takes its mass and permittivity from the study in r²SCAN.", "The remaining notes are on the crystal's structure and ground state.", "Tm is calculated as trivalent, with its 4f electrons held in the core, so their moment and levels are left out. Its PAW file is pslibrary's, regenerated with an added f projector that was set by agreement with VASP.", "Tm's empty 4f level may really lie below the conduction band, and narrow the gap.", "The gap in r²SCAN+rVV10 is typically 20 to 30% too narrow, by our tests."], "caution": "Some of these results are doubtful; see the notes after them.", "structure": {"cell": {"a": 6.973, "b": 12.076, "c": 7.272, "beta": 108.61}, "sites": [["Na", "2a", 0, 0, 0], ["Na", "4g", 0, 0.3342, 0], ["Tm", "4h", 0, 0.1667, 0.5], ["In", "2d", 0, 0.5, 0.5], ["Se", "4i", 0.247, 0, 0.7281], ["Se", "8j", 0.2409, 0.3353, 0.7289]], "relaxed_in": "r²SCAN+rVV10", "starting_structure": "a calculated one from the Alexandria database"}, "values": {"host_band_gap_eV": 2.21, "stable_charges": [1, 0], "transition_levels": [{"charges": "+1/0", "above_valence_band_eV": 2.16, "below_conduction_band_eV": 0.04, "kind": "shallow donor"}]}, "ground_state": {"method": "r²SCAN+rVV10", "program": "our DFT code", "energy_above_hull_meV_per_atom": 19, "magnetic_order_without_4f_moments": "none"}, "notes_on_the_results": {"notes": ["VASP then ran HSE06 on two of the defect's structures and on the perfect cell, with the atoms held. Those are the states that were stable in r²SCAN or might become so, and the hybrid hasn't tested any other charge. The valence-band top is the perfect cell's highest level, moved by r²SCAN's step from its k-point to the true top, and the gap of 2.2 eV is HSE06's by our DFT code. The 4f electrons of Tm are held in the core, so any band edge, level or trapping that they would bring is left out.", "As the Fermi level rises through the gap, the defect's charge goes from +1 to 0. (+1/0) is shallow: no deeper state of its electron was found, and a hydrogen-like model with a calculated band mass of 0.57 free-electron masses binds it by roughly 0.042 eV. No negative state was found to be stable in the gap.", "Counting from the valence-band top, the study from r²SCAN+rVV10's energies, in the same gap, has (+1/0) shallow, about 0.042 eV from the conduction-band bottom by a hydrogen-like model.", "At a charge of +1, it has 6 Se at 2.78 to 2.86 Å, where Na had 6 Se at 2.97 to 3.01 Å.", "In HSE06 some of the charge is in a band at a charge of 0, so that state is left out.", "At a charge of −1 the extra electrons spread widely from each of the search's usual starting structures that settled in PBEsol, whose conduction band lies too low. So four distorted starting structures were relaxed again at a k-point where that band lies 0.35 eV higher. None gave a settled structure with those electrons localised in the gap. A DX centre isn't ruled out.", "These further numbers aren't settled. A state at a charge of 0 isn't counted, since some of the charge is in a band. If it is counted, then by HSE06's own states, at +1 and 0, (+1/0) lies 0.12 eV below the conduction-band bottom. The energy of so spread an electron depends on the cell. At its one k-point, the perfect crystal's lowest empty level lies 0.18 eV above the conduction-band bottom, and the electron gains up to 0.11 eV by exchange with itself."], "on_the_method": {"known_error": "Twenty donors' levels were 0.13 eV from measured ones on average, but the eight deeper than 0.1 eV were 0.3 off and the worst 1.2."}}, "run_times": {"this_property": ["Our DFT code, r²SCAN single point, 2 runs (12 atoms): 21 s (32 k-points) and 47 s (135 k-points) on 4 vCPUs (Intel Xeon).", "Our DFT code, r²SCAN single point with band energies (12 atoms, 32 k-points, bands at 84 k-points): 12 s on 16 vCPUs (AMD EPYC).", "Our DFT code, r²SCAN single point with band energies, 3 runs (12 atoms): from 13 s (32 k-points, bands at 11 k-points) to 25 s (84 k-points, bands at 4 k-points) on 4 vCPUs (Intel Xeon), summing to 57 s.", "Our DFT code, HSE06 single point with band energies (12 atoms, 36 k-points, bands at 2 k-points): 97 s on 16 vCPUs (AMD EPYC).", "Our DFT code, r²SCAN DFPT Γ-point phonons, permittivity and Born charges with their ground state (12 atoms, 60 k-points, 320-point k-mesh for the field's response in a reduced basis): 15 min on 16 vCPUs (Intel Xeon).", "pydefect, finite-size charge corrections, 11 runs: 1 to 2 s each on 4 vCPUs (AMD EPYC), summing to 18 s.", "Its runs, timed or not, include those on the perfect crystal, and the semilocal search for the defect's structures."]}}